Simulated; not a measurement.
{"formula": "LaAu4Si2", "space_group": "Cmmm", "property": "plasma frequency and Fermi velocity", "method": {"name": "r²SCAN", "program": "The DFT code and BoltzTraP2 26.3.1", "known_error": "In our tests on 28 metals, its plasma frequencies missed the measured ones by 13% in the median and were mostly too high, most of all in the magnets Fe and FeSn, at 1.7 and 2.6 times the measured."}, "notes": ["BoltzTraP2 interpolated the bands from 650 irreducible k-points. The sums over the Fermi surface are at 300 K, without spin–orbit coupling. The plasma frequency is Drude's, unscreened. All electrons are taken to have one mean free path λ, which isn't calculated. Correlations that make electrons heavier are left out."], "structure": {"cell": {"a": 4.422, "b": 13.626, "c": 4.437}, "sites": [["La", "2a", 0, 0, 0], ["Au", "4i", 0, 0.3246, 0], ["Au", "4j", 0, 0.1753, 0.5], ["Si", "4j", 0, 0.4111, 0.5]], "relaxed_in": "r²SCAN", "starting_structure": "a calculated one from the Alexandria database"}, "values": {"plasma_frequency_eV": 5.32, "rms_fermi_velocity_1e5_m_per_s": 8.33, "resistivity_times_mean_free_path_1e-16_ohm_m2": 15.2, "lowest_plasma_frequency_eV": 5.1, "highest_plasma_frequency_eV": 5.44, "resistivity_times_mean_free_path_along_best_axis_1e-16_ohm_m2": 14.9, "resistivity_times_mean_free_path_along_worst_axis_1e-16_ohm_m2": 15.3}, "ground_state": {"method": "r²SCAN", "program": "dft", "energy_above_hull_meV_per_atom": 0, "magnetic_order": "none"}, "notes_on_the_results": {"notes": ["The plasma frequency is 5.44 eV along a, 5.41 along c and 5.10 along b, with a root mean square of 5.32. On their own k-mesh, these sums have 0.30 states per eV and atom at the Fermi level.", "The resistivity times λ is 14.9 × 10⁻¹⁶ Ω m² along c, 15.3 along a and 15.3 along b, with a harmonic mean of 15.2."]}, "run_times": {"this_property": ["r²SCAN single point with band energies (7 atoms, 336 k-points, bands at 116 k-points): 22 s on 4 vCPUs (AMD EPYC).", "r²SCAN single point with band energies, 4 runs (7 atoms, 336 k-points): from 9 s (bands at 264 k-points) to 12 s (bands at 650 k-points) on 16 vCPUs (AMD EPYC), summing to 42 s.", "BoltzTraP2, band interpolation and Boltzmann transport, 3 runs (7 atoms): from 8 s (3 bands, 116 irreducible k-points) to 11 s (4 bands, 650 irreducible k-points) on 4 vCPUs (Intel Xeon), summing to 30 s.", "Together these used 15 vCPU-minutes."]}}